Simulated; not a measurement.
{"formula": "Y", "space_group": "P6_3/mmc", "property": "relaxed structure and ground state", "method": {"name": "r²SCAN+D4", "program": "dft", "in_general": "The crystal is relaxed with density functional theory in a plane-wave PAW code, using r²SCAN+D4, with spin. That is r²SCAN, a meta-GGA functional, with the D4 correction for dispersion forces. DFT starts from a learned potential's guess (PET-MAD or PET-OMat) where that lies near the starting structure, and from the starting structure too where the guess goes far. A few collinear magnetic orders are tried wherever a moment survives, and the relaxation keeps the starting symmetry unless such an order lowers it. All this is at 0 K, for perfectly ordered crystals, without zero-point energy, spin–orbit coupling or a Hubbard U. D4 adds an attraction between pairs of atoms, whose strength goes by their elements, their numbers of neighbours and their estimated charges, and a term for triples. For many elements the pairs' strength can change abruptly with the number of neighbours, which put steps of up to 40 meV per atom in the energies of their measured crystals as we scaled the cells. Such steps turned up with Be, Na, Mg, K, Ca, Cr, Mn, Fe, Co, Ni, Rb, Sr, Tc, Ru, Pd, In, Sn, Cs, Ba, Eu, Re, Os, Tl and Pb, though seldom with some of them. Smaller ones, of up to about 7 meV per atom, also turned up with some of the other elements, most often Mo and W."}, "values": {"volume_Å3_per_atom": 33.47, "density_g_per_cm3": 4.41, "formation_energy_eV_per_atom": 0.0, "band_gap_eV": 0.0, "magnetic_order": "ferromagnetic", "net_spin_moment_μB_per_formula_unit": 0.69, "largest_atomic_spin_moment_μB": 0.41}, "structure": {"cell": {"a": 3.631, "c": 5.861}, "sites": [["Y", "2c", "1/3", "2/3", 0.25]], "relaxed_in": "r²SCAN+D4", "starting_structure": "a measured one from the Crystallography Open Database", "before_relaxation": {"space_group": "P6_3/mmc", "cell": {"a": 3.651, "c": 5.747}, "sites": [["Y", "2c", "1/3", "2/3", 0.25]]}}, "measured": ["Measured at an unlisted temperature: a = 3.647 Å and c = 5.731 Å (Spedding et al., Acta Crystallographica, 1956; COD 9010984). The relaxed volume is 1.4% larger.", "The calculation began from the structure of COD 1539818 (Journal of Nuclear Materials 2, 209, 1960)."], "notes_on_the_results": {"notes": ["Relaxed Y: space group P6_3/mmc, 2 atoms in the primitive cell, 33.47 Å³ per atom, 4.41 g/cm³", "Neighbours: Y has 12 Y (6 at 3.60 and 6 at 3.63 Å) [anticuboctahedron].", "Formation energy: 0.000 eV per atom, from hcp Y (space group P6_3/mmc, ferromagnetic in r²SCAN+D4, unlike the real metal; the moments lower it by about 40 meV per atom).", "Magnetism: ferromagnetic, with a net moment of 0.69 μB per formula unit (μ₀M = 0.239 T). The moments within atomic spheres, whose radii are about 0.4 of each atom's shortest bond and so grow with it, are Y 0.41 μB.", "This is the lowest state found from eight collinear starts. On the structure relaxed from parallel spins, rougher runs with fewer k-points give the states these energies in meV per Y, by the share of Y–Y pairs that are opposed: parallel, 0; half at 3.60 Å, +5.9; no moments, +47. With each relaxed and with the full k-points, the best other state lies 5.7 meV per Y higher.", "Band gap (r²SCAN+D4): none, so it is a metal. The density of states at the Fermi level, averaged over about 0.1 eV, is 0.86 per eV per atom. Its spin polarisation is 7%, in favour of the minority spin."]}, "run_times": {"this_calculation": ["r²SCAN+D4 single point, 8 runs: from 2 s (2 atoms, 1,008 k-points, light settings) to 45 s (4 atoms, 504 k-points, spin-polarised, light settings) on 4 vCPUs, summing to 2.3 min.", "r²SCAN+D4 single point, 2 runs (spin-polarised, light settings): 19 s (8 atoms, 252 k-points) and 66 s (4 atoms, 576 k-points) on 16 vCPUs (AMD EPYC).", "r²SCAN+D4 relaxation (2 atoms, 1,764 k-points, spin-polarised, 4 steps): 46 s on 4 vCPUs (Intel Xeon).", "r²SCAN+D4 relaxation, 2 runs (spin-polarised): 10 s (2 atoms, 3,888 k-points, 3 steps) and 30 s (4 atoms, 1,944 k-points, 4 steps) on 16 vCPUs (AMD EPYC).", "r²SCAN+D4 single point with band energies (2 atoms, 3,888 k-points, bands at 236 k-points, spin-polarised): 17 s on 4 vCPUs (AMD EPYC).", "Together these used 47 vCPU-minutes."]}}